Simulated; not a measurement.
{"formula": "La2AcO4Br", "space_group": "P4/mmm", "property": "relaxed structure and formation energy", "method": {"name": "r²SCAN", "program": "dft", "known_error": "On oxides and halides in our tests, it missed measured formation enthalpies by 0.07 eV per atom and volumes by 1% on average."}, "notes": ["A learned potential took the relaxation's first steps, and DFT finished it. No distortion of lower symmetry was looked for, except any that an order of spins or orbitals brings, so the crystal may be unstable against one.", "The values with spin–orbit coupling rest on a further run, with no atom moved. All the others leave it out.", "The hull is built from a list of measured and predicted phases of these elements, in the same method. Most of those were relaxed by a learned potential and then loosely by DFT, which in a few left the potential's cell as it was.", "Our list of phases has no other structure of this formula, so none was compared.", "Actinium has no stable isotope, so this crystal is radioactive.", "The gap in r²SCAN is typically 20 to 30% too narrow, by our tests."], "structure": {"cell": {"a": 4.156, "c": 9.654}, "sites": [["La", "2g", 0, 0, 0.2669], ["Ac", "1c", 0.5, 0.5, 0], ["O", "4i", 0, 0.5, 0.1621], ["Br", "1d", 0.5, 0.5, 0.5]], "relaxed_in": "r²SCAN", "before_relaxation": {"source": "a calculated one from the Alexandria database", "space_group": "P4/mmm", "cell": {"a": 4.169, "c": 9.758}, "sites": [["La", "2g", 0, 0, 0.2642], ["Ac", "1c", 0.5, 0.5, 0], ["O", "4i", 0, 0.5, 0.1607], ["Br", "1d", 0.5, 0.5, 0.5]]}}, "values": {"formation_energy_eV_per_atom": -3.498, "energy_above_hull_meV_per_atom": 44, "cohesive_energy_eV_per_atom": 6.51, "band_gap_eV": 3.15, "gap_is_direct": false, "least_direct_gap_eV": 3.44, "density_g_per_cm3": 6.46, "volume_Å3_per_atom": 20.84, "magnetic_order": "none", "formation_energy_with_spin_orbit_eV_per_atom": -3.496, "band_gap_with_spin_orbit_eV": 3.1, "least_direct_gap_with_spin_orbit_eV": 3.32, "dimensions_of_bonding": 3, "is_polar": false, "nearest_neighbours_Å": {"La–O": 2.31, "Ac–O": 2.6, "La–Br": 3.7}, "neighbours": {"La": "4 O at 2.31 Å and 4 Br at 3.70 Å [LaO₄Br₄ square antiprism]", "Ac": "8 O at 2.60 Å [AcO₈ cube]", "O": "2 La at 2.31 Å (128° apart) and 2 Ac at 2.60 Å", "Br": "8 La at 3.70 Å"}, "shortest_distances_of_other_pairs_Å": {"La–Ac": 3.91}, "lowest_mixture_of_other_formulas": [{"formula": "La2O3", "space_group": "P-3m1", "share_of_atoms": 0.625, "formation_energy_eV_per_atom": -3.683, "structure_is_from": "the Materials Project"}, {"formula": "AcOBr", "space_group": "P4/nmm", "share_of_atoms": 0.375, "formation_energy_eV_per_atom": -3.309, "structure_is_from": "the Materials Project"}], "energy_above_that_mixture_meV_per_atom": 44}, "notes_on_the_results": {"notes": ["Through its 4 O and 4 Br, La shares faces with 5 La, edges with 4 La and 4 Ac, and corners with 8 La. Through its 8 O, Ac shares edges with 8 La and 4 Ac.", "The formation energy is relative to double hcp La, fcc Ac, O₂ molecules and solid Br₂.", "No moments survive from a start with parallel spins.", "The band gap is indirect, from a point near k = (0.31, 0.31, 0.48) to Γ. The least direct gap lies at Γ. Here k is in the reciprocal axes of the conventional cell."]}, "run_times": {"relaxation_and_ground_state": ["The learned potential PET-MAD, first guess at the structure, which DFT may not use (8 atoms): 12 s on 4 vCPUs (AMD EPYC).", "r²SCAN single point, 3 runs (8 atoms): from 6 s (32 k-points) to 24 s (64 k-points, spin-polarised) on 4 vCPUs (Intel Xeon), summing to 48 s.", "r²SCAN relaxation (8 atoms, 64 k-points, 7 steps): 57 s on 4 vCPUs (Intel Xeon).", "r²SCAN single point with band energies, 3 runs (8 atoms, 64 k-points): from 9 s (bands at 11 k-points) to 17 s (bands at 59 k-points) on 4 vCPUs (Intel Xeon), summing to 38 s.", "r²SCAN+SOC single point with band energies (8 atoms, 32 k-points, bands at 11 k-points): 55 s on 4 vCPUs (Intel Xeon).", "Together these used 14 vCPU-minutes."]}}